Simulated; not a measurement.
{"formula": "CuH2P2O7", "space_group": "C2/c", "property": "magnetic ground state among collinear orders", "method": {"name": "r²SCAN+rVV10", "program": "dft", "known_error": "On insulators without a U in our tests, it told rightly whether a magnet has a net moment or is an antiferromagnet in 124 of 135, missed measured ordered moments by 0.4 μB on average, and gave an order to 9 of 22 that really have none. Its competing phases and elements may have used any of our builds. Put on one zero, their energies agreed within 0.13 meV per atom in nine of ten, but about one magnetic run in fifty ended in another state."}, "notes": ["The moments are spins alone, and a site's is that within a sphere whose radius is about 0.4 of its atom's shortest bond.", "A label such as O2 counts that element's sites, in the structure's order.", "Without a U, the gap in r²SCAN+rVV10 of a compound with moments on an open d shell can be several times too narrow."], "caution": "Some of these results are doubtful; see the notes after them.", "values": {"magnetic_order": "antiferromagnetic", "kind_of_order_is_decided_in_this_method": true, "net_moment_μB_per_formula_unit": 0.0, "site_moments_μB": {"Cu": [0.72, -0.72], "O2": [0.05, -0.05], "O3": [0.05, -0.05]}, "list_of_orders": [{"order": "spins opposed in all of the Cu–Cu pairs at 4.22 Å, none at 4.72 Å, all at 6.98 Å and none at 7.03 Å", "energy_meV_per_magnetic_atom": -6.8}, {"order": "spins opposed in all of the Cu–Cu pairs at 4.22 Å, all at 4.72 Å, half at 6.98 Å and half at 7.03 Å", "energy_meV_per_magnetic_atom": -6.8}, {"order": "the ground state's order (spins opposed in all of the Cu–Cu pairs at 4.22 Å, none at 4.72 Å, none at 6.98 Å and all at 7.03 Å)", "energy_meV_per_magnetic_atom": -6.8}, {"order": "spins opposed in half of the Cu–Cu pairs at 4.22 Å, none at 4.72 Å, none at 6.98 Å and half at 7.03 Å", "energy_meV_per_magnetic_atom": -3.4}, {"order": "parallel spins", "energy_meV_per_magnetic_atom": 0}]}, "structure": {"cell": {"a": 13.135, "b": 4.72, "c": 8.449, "beta": 108.03}, "sites": [["Cu", "4a", 0, 0, 0], ["H", "8f", 0.2322, 0.1112, 0.1465], ["P", "8f", 0.1108, 0.3858, 0.308], ["O", "4e", 0, 0.5635, 0.25], ["O", "8f", 0.1142, 0.2053, 0.1608], ["O", "8f", 0.1125, 0.2213, 0.4615], ["O", "8f", 0.1907, 0.368, 0.8442]], "relaxed_in": "r²SCAN+rVV10", "starting_structure": "a calculated one from the Open Quantum Materials Database"}, "ground_state": {"method": "r²SCAN+rVV10", "program": "dft", "energy_above_hull_meV_per_atom": 14}, "notes_on_the_results": {"notes": ["By their coarse meshes of k-points, the list's energies can be several meV off.", "Spins are opposed in all of the Cu–Cu pairs at 4.22 Å and in none at 4.72 Å. The spins form alternating (001) layers, 4.0 Å apart.", "This is the lowest state found from nine collinear starts. The list's distances and energies, per Cu, are from rougher runs with fewer k-points, on the structure relaxed from parallel spins. With the two compared states relaxed and with the full k-points, this state lies 6.8 meV per Cu below parallel spins. The list leaves out further states, from −3.4 up."]}}